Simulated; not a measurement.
{"material": "Pt(001) on La₂SiO₅(100) (X1 oxyorthosilicate structure)", "family": "metal films on oxides and halides", "design": {"metal": "Pt(001)", "substrate": "La2SiO5(100)"}, "interface": "Pt(001) on La₂SiO₅(100) (X1 oxyorthosilicate structure)", "metal_structure": "fcc", "model": "A clean film on a clean face, at 0 K. It is strained to a common cell with at least six of its atoms to a layer, and never to a smaller one or a multiple of that, even where the two lattices match, so it usually meets the face at many different sites. The work of adhesion is the work to part them, or twice the metal's surface energy if that is less. The contact angle follows from it by the Young–Dupré equation.", "method": "r²SCAN+rVV10 with PAW at 450 eV, in the DFT code. The learned potential PET-MAD searched for the face's reconstruction and the film's placing, and DFT relaxed the lowest that it found, with the ceramic's lower half held and the film's outer layers rigid. There is no dipole correction. Each material's crystal and surface energy, and an insulator's band edges, were calculated once beforehand, and aren't among this design's timed runs.", "check_against_measurements": {"summary": "The work of adhesion was compared with published wetting, mostly read at second hand (Harding 1970, Ogino 1973, Li 1992, Gladkikh 2015, and others). Nearly all is of liquid drops, whose works were divided by 0.78, the median ratio of the liquids' measured tensions to the calculated surface energies. On 46 pairs, changes were 0.73 J/m² off, against 0.84 for predicting none, but changes of substrate alone were no better than predicting none, and Fe, Co and Ni on silica came out about 1 J/m² too low. So the least change is supported only for a change of metal. A single contact angle, fitted to all pairs, does better, at 0.60. Pairs that reacted in the laboratory were left out, though some are allowed here, such as Ti on MgO. The angle was not scored, and the height and the barrier are unchecked. Three pairs that were found later, on Y₂O₃ and BaTiO₃, were missed by 0.4 to 0.6 J/m², and leave those figures nearly as they are. Only 16 of the listed crystals were compared, so the rest are unchecked, as are films of Sb, Bi and compounds.", "properties": {"work of adhesion": {"bar": "missed, with an error in a change of 0.73 J/m² where at most 0.45 was allowed, and 73% of signs right where 80% were needed", "least_change_taken_as_resolved": "0.8 J/m²"}}, "failed": {"a work of adhesion's change between two substrates": "an error in a change of 0.68 J/m², against a bar of 0.45 and 0.60 for predicting no change"}}, "work_of_adhesion_J_per_m2": 1.23, "work_to_part_J_per_m2": 1.23, "work_to_part_before_sides_relax_J_per_m2": 1.76, "work_to_part_by_PET_MAD_J_per_m2": 0.76, "given_back_as_sides_relax_J_per_m2": {"film": 0.19, "ceramic": 0.33}, "contact_angle_degrees": 120, "metal_surface_energy_J_per_m2": 2.5, "ceramic_surface_energy_mean_of_both_faces_J_per_m2": 1.08, "first_layer_above_highest_ceramic_atom_angstrom": 2.2, "first_layer_to_nearest_ceramic_atom": {"Pt–O": {"least_angstrom": 2.08, "mean_angstrom": 2.96, "film_atoms": 13, "film_atoms_near_the_least": 4, "near_means_within_angstrom": 0.35}, "Pt–La": {"least_angstrom": 2.85, "mean_angstrom": 3.38, "film_atoms": 13, "film_atoms_near_the_least": 4, "near_means_within_angstrom": 0.35}, "Pt–Si": {"least_angstrom": 3.16, "mean_angstrom": 3.85, "film_atoms": 13, "film_atoms_near_the_least": 5, "near_means_within_angstrom": 0.35}}, "in_the_top_angstrom_of_a_cell_of_the_bare_face": "6 O, 2 La and 2 Si", "area_angstrom2": 104.9, "film_principal_strains": [0.0545, -0.0065], "angle_as_laid_between_film_shortest_in_plane_bond_and_face_shortest_repeat_degrees": 12.0, "k_mesh": [3, 3, 1], "electron_barrier_with_HSE06_edges_eV": 3.71, "ceramic_HSE06_gap_on_its_mesh_eV": 6.28, "barrier_range_over_the_middle_atoms_eV": 0.84, "barrier_definition": "The bulk's HSE06 conduction edge, lined up on the electrostatic potential at the slab's middle atoms, less the slab's r²SCAN+rVV10 Fermi level. The range is the span of those atoms' line-ups. That span is between single sites of a thin, relaxed slab, and isn't the mean's error. In 173 test designs the innermost atoms alone moved the mean by at most about 0.25 eV.", "bulk_HSE06_and_r2SCAN_edges_seconds_on_16_CPUs": 377, "crystals": ["La₂SiO₅ is indexed in P21/c, with a = 9.288 Å, b = 7.463 Å, c = 7.031 Å, β = 108.5°, as DFT relaxed it. It started from the Materials Project's entry mp-5152, which PET-MAD relaxed first."], "structure_relaxed_by_PET_MAD": {"cell_angstrom": [[-7.463, 7.031, 0.0], [-7.463, -7.031, 0.0], [0.0, 0.0, 26.047]], "elements": ["O", "O", "O", "O", "La", "La", "La", "La", "O", "O", "O", "O", "Si", "Si", "Si", "Si", "O", "O", "O", "O", "O", "O", "O", "O", "O", "O", "O", "O", "La", "La", "La", "La", "La", "La", "La", "La", "O", "O", "O", "O", "O", "O", "O", "O", "O", "O", "O", "O", "Si", "Si", "Si", "Si", "O", "O", "O", "O", "La", "La", "La", "La", "O", "O", "O", "O", "Pt", "Pt", "Pt", "Pt", "Pt", "Pt", "Pt", "Pt", "Pt", "Pt", "Pt", "Pt", "Pt", "Pt", "Pt", "Pt", "Pt", "Pt", "Pt", "Pt", "Pt", "Pt", "Pt", "Pt", "Pt", "Pt", "Pt", "Pt", "Pt", "Pt", "Pt", "Pt", "Pt", "Pt", "Pt", "Pt", "Pt", "Pt", "Pt", "Pt", "Pt", "Pt", "Pt", "Pt", "Pt", "Pt", "Pt", "Pt", "Pt", "Pt", "Pt", "Pt"], "positions_angstrom": [[-9.522, -3.655, 5.5], [-9.522, 3.376, 5.5], [-9.131, -0.139, 5.501], [-1.668, -0.139, 5.501], [-4.406, 3.272, 5.561], [-4.406, -3.76, 5.561], [-14.246, -0.244, 5.561], [-6.784, -0.244, 5.561], [-11.643, -1.433, 5.518], [-4.18, -1.433, 5.518], [-7.01, 2.082, 5.517], [-7.01, -4.949, 5.517], [-8.054, -3.838, 6.141], [-8.054, 3.194, 6.141], [-10.6, -0.322, 6.142], [-3.137, -0.322, 6.142], [-4.153, 1.001, 6.192], [-11.616, 1.001, 6.192], [-7.038, 4.517, 6.192], [-7.038, -2.514, 6.192], [-8.333, -4.089, 7.774], [-8.333, 2.943, 7.774], [-10.321, -0.572, 7.774], [-2.858, -0.572, 7.774], [-14.023, -0.21, 7.823], [-6.56, -0.21, 7.823], [-4.633, 3.306, 7.822], [-4.633, -3.725, 7.822], [-4.654, 0.99, 8.697], [-12.117, 0.99, 8.697], [-6.54, 4.506, 8.697], [-6.54, -2.526, 8.697], [-0.953, 0.774, 9.053], [-8.422, 0.739, 8.984], [-10.227, -2.79, 8.976], [-10.227, 4.267, 9.013], [-2.836, 1.968, 9.8], [-10.273, 1.944, 9.746], [-8.362, -1.601, 9.816], [-8.343, 5.476, 9.796], [-12.174, -1.302, 9.971], [-4.8, -1.287, 9.996], [-6.421, 2.217, 9.929], [-6.626, -4.64, 9.923], [-7.85, -6.226, 11.478], [-7.911, 0.752, 11.431], [-10.647, -2.803, 11.434], [-3.259, -2.748, 11.456], [-11.674, -1.5, 11.542], [-4.201, -1.406, 11.538], [-6.927, 2.071, 11.501], [-6.722, -5.022, 11.544], [-7.469, -3.819, 12.418], [-7.941, 3.272, 11.868], [-10.599, -0.361, 11.972], [-3.074, -0.253, 11.758], [-8.319, -1.477, 12.18], [-8.229, 5.573, 12.204], [-3.049, 1.98, 12.235], [-10.369, 2.018, 12.177], [-5.595, 5.262, 12.39], [-5.439, -1.33, 12.591], [-5.553, 1.922, 12.388], [-12.686, 1.644, 11.955], [-17.916, 5.22, 14.846], [-14.062, 0.291, 14.801], [-13.041, -2.278, 14.421], [-17.409, 2.523, 14.952], [-16.921, -0.185, 14.865], [-16.528, -2.9, 14.882], [-15.969, -5.613, 14.825], [-20.761, 1.968, 14.46], [-19.932, -0.712, 14.543], [-19.281, -3.425, 14.827], [-11.25, 0.882, 14.944], [-22.699, -1.247, 14.948], [-14.586, 3.012, 14.554], [-9.51, -0.181, 16.762], [-13.019, 2.0, 16.666], [-12.407, -0.795, 16.692], [-16.345, 4.12, 16.757], [-15.762, 1.404, 16.707], [-15.203, -1.317, 16.645], [-14.612, -3.937, 16.571], [-19.344, 3.552, 16.584], [-18.811, 0.866, 16.555], [-18.18, -1.769, 16.687], [-17.576, -4.502, 16.744], [-21.51, 0.425, 16.66], [-20.986, -2.343, 16.684], [-18.127, 5.221, 18.585], [-14.109, 0.353, 18.585], [-13.535, -2.351, 18.585], [-17.553, 2.517, 18.585], [-16.979, -0.188, 18.585], [-16.405, -2.892, 18.585], [-15.831, -5.596, 18.585], [-20.424, 1.976, 18.585], [-19.85, -0.728, 18.585], [-19.275, -3.433, 18.585], [-11.238, 0.894, 18.585], [-22.72, -1.269, 18.585], [-14.683, 3.058, 18.585], [-9.516, -0.188, 20.548], [-12.961, 1.976, 20.548], [-12.386, -0.728, 20.548], [-16.405, 4.14, 20.548], [-15.831, 1.435, 20.548], [-15.257, -1.269, 20.548], [-14.683, -3.974, 20.548], [-19.275, 3.599, 20.548], [-18.701, 0.894, 20.548], [-18.127, -1.81, 20.548], [-17.553, -4.514, 20.548], [-21.572, 0.353, 20.548], [-20.998, -2.351, 20.548]]}, "structure_relaxed_by_DFT": {"cell_angstrom": [[-7.463, 7.031, 0.0], [-7.463, -7.031, 0.0], [0.0, 0.0, 26.047]], "elements": ["O", "O", "O", "O", "La", "La", "La", "La", "O", "O", "O", "O", "Si", "Si", "Si", "Si", "O", "O", "O", "O", "O", "O", "O", "O", "O", "O", "O", "O", "La", "La", "La", "La", "La", "La", "La", "La", "O", "O", "O", "O", "O", "O", "O", "O", "O", "O", "O", "O", "Si", "Si", "Si", "Si", "O", "O", "O", "O", "La", "La", "La", "La", "O", "O", "O", "O", "Pt", "Pt", "Pt", "Pt", "Pt", "Pt", "Pt", "Pt", "Pt", "Pt", "Pt", "Pt", "Pt", "Pt", "Pt", "Pt", "Pt", "Pt", "Pt", "Pt", "Pt", "Pt", "Pt", "Pt", "Pt", "Pt", "Pt", "Pt", "Pt", "Pt", "Pt", "Pt", "Pt", "Pt", "Pt", "Pt", "Pt", "Pt", "Pt", "Pt", "Pt", "Pt", "Pt", "Pt", "Pt", "Pt", "Pt", "Pt", "Pt", "Pt", "Pt", "Pt"], "positions_angstrom": [[-9.522, -3.655, 5.5], [-9.522, 3.376, 5.5], [-9.131, -0.139, 5.501], [-1.668, -0.139, 5.501], [-4.406, 3.272, 5.561], [-4.406, -3.76, 5.561], [-14.246, -0.244, 5.561], [-6.784, -0.244, 5.561], [-11.643, -1.433, 5.518], [-4.18, -1.433, 5.518], [-7.01, 2.082, 5.517], [-7.01, -4.949, 5.517], [-8.054, -3.838, 6.141], [-8.054, 3.194, 6.141], [-10.6, -0.322, 6.142], [-3.137, -0.322, 6.142], [-4.153, 1.001, 6.192], [-11.616, 1.001, 6.192], [-7.038, 4.517, 6.192], [-7.038, -2.514, 6.192], [-8.333, -4.089, 7.774], [-8.333, 2.943, 7.774], [-10.321, -0.572, 7.774], [-2.858, -0.572, 7.774], [-14.023, -0.21, 7.823], [-6.56, -0.21, 7.823], [-4.633, 3.306, 7.822], [-4.633, -3.725, 7.822], [-4.654, 0.99, 8.697], [-12.117, 0.99, 8.697], [-6.54, 4.506, 8.697], [-6.54, -2.526, 8.697], [-0.953, 0.765, 8.978], [-8.413, 0.743, 8.95], [-10.235, -2.779, 8.925], [-10.23, 4.258, 8.962], [-2.819, 1.984, 9.793], [-10.271, 1.95, 9.761], [-8.366, -1.587, 9.822], [-8.354, 5.49, 9.794], [-12.187, -1.294, 9.978], [-4.786, -1.29, 9.974], [-6.414, 2.209, 9.927], [-6.607, -4.669, 9.918], [-7.91, -6.203, 11.475], [-7.901, 0.758, 11.453], [-10.646, -2.788, 11.434], [-3.252, -2.74, 11.46], [-11.692, -1.501, 11.543], [-4.214, -1.408, 11.517], [-6.9, 2.07, 11.5], [-6.74, -5.029, 11.53], [-7.516, -3.822, 12.386], [-7.918, 3.272, 11.869], [-10.63, -0.355, 12.001], [-3.108, -0.25, 11.799], [-8.334, -1.474, 12.13], [-8.273, 5.562, 12.142], [-2.879, 1.999, 12.144], [-10.352, 2.021, 12.137], [-5.615, 5.26, 12.396], [-5.485, -1.351, 12.539], [-5.515, 1.942, 12.386], [-12.724, 1.637, 12.012], [-17.973, 5.203, 14.822], [-14.09, 0.324, 14.777], [-13.138, -2.264, 14.429], [-17.466, 2.51, 14.931], [-16.906, -0.18, 14.848], [-16.538, -2.899, 14.844], [-15.944, -5.58, 14.811], [-20.698, 1.947, 14.453], [-20.07, -0.788, 14.528], [-19.272, -3.451, 14.804], [-11.229, 0.878, 14.873], [-22.753, -1.232, 14.929], [-14.654, 3.055, 14.567], [-9.525, -0.18, 16.712], [-13.003, 1.992, 16.621], [-12.403, -0.781, 16.634], [-16.357, 4.116, 16.7], [-15.763, 1.419, 16.657], [-15.205, -1.316, 16.612], [-14.61, -3.925, 16.51], [-19.354, 3.552, 16.56], [-18.82, 0.862, 16.524], [-18.194, -1.761, 16.631], [-17.579, -4.505, 16.699], [-21.512, 0.42, 16.605], [-21.003, -2.364, 16.622], [-18.132, 5.218, 18.489], [-14.113, 0.35, 18.489], [-13.539, -2.354, 18.489], [-17.558, 2.514, 18.489], [-16.984, -0.19, 18.489], [-16.41, -2.895, 18.489], [-15.836, -5.599, 18.489], [-20.428, 1.973, 18.489], [-19.854, -0.731, 18.489], [-19.28, -3.436, 18.489], [-11.243, 0.891, 18.489], [-22.724, -1.272, 18.489], [-14.687, 3.055, 18.489], [-9.521, -0.19, 20.452], [-12.965, 1.973, 20.452], [-12.391, -0.731, 20.452], [-16.41, 4.137, 20.452], [-15.836, 1.432, 20.452], [-15.261, -1.272, 20.452], [-14.687, -3.976, 20.452], [-19.28, 3.596, 20.452], [-18.706, 0.891, 20.452], [-18.132, -1.813, 20.452], [-17.558, -4.517, 20.452], [-21.576, 0.351, 20.452], [-21.002, -2.354, 20.452]]}, "notes_on_the_results": {"warnings": ["The ceramic's top, from which the height is taken, is at its highest O, and 0.36 Å above the bare face's. Of the atoms in its outer 1 Å, 4 of 12 O have risen by 0.21 to 0.36 Å and 4 of 12 O have sunk by 0.13 to 0.34 Å. The rest have kept their heights within 0.1 Å."]}, "run_times": ["search of a film's placings with PET-MAD (116 atoms): 118 s on 16 vCPUs (AMD EPYC).", "r²SCAN+rVV10 relaxation of a slab, 5 runs (52 to 116 atoms): 65 to 527 s each on 16 vCPUs (AMD EPYC, Intel Xeon).", "r²SCAN+rVV10 levels of a slab (116 atoms): 117 s on 16 vCPUs (AMD EPYC)."]}